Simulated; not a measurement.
{"formula": "C7H3O2N2Cl", "space_group": "P-1", "property": "electric field gradients and quadrupole couplings", "method": {"name": "r²SCAN+rVV10", "program": "dft", "known_error": "In our tests on 74 crystals, 83 quadrupole couplings of various elements lay typically 10% from the measured ones, and within 25% four times in five, though small ones can be far off."}, "notes": ["The gradients are for atoms at rest. Vzz is the tensor's principal value of largest size. A coupling is the size of eQVzz/h, for the isotope's tabulated quadrupole moment Q (Stone, IAEA, INDC(NDS)-0833, 2021). A site's number counts its element's sites in the structure's order.", "Our tests had no ²H, and no ¹⁴N in a molecule. Where water or a CH₃, NH₃ or NH₄ group turns, a measured coupling is an average, and can be far smaller.", "The remaining notes are on the crystal's structure and ground state.", "In a crystal of molecules, the gap in r²SCAN+rVV10 was typically 35 to 45% narrower than by G₀W₀ in our tests."], "caution": "Some of these results are doubtful; see the notes after them.", "values": {"sites": {"C1": {"Vzz_1e21_V_per_m2": 2.47, "asymmetry": 0.93}, "C2": {"Vzz_1e21_V_per_m2": 2.82, "asymmetry": 0.4}, "C3": {"Vzz_1e21_V_per_m2": 3.75, "asymmetry": 0.31}, "C4": {"Vzz_1e21_V_per_m2": 3.21, "asymmetry": 0.36}, "C5": {"Vzz_1e21_V_per_m2": -3.13, "asymmetry": 0.33}, "C6": {"Vzz_1e21_V_per_m2": -1.87, "asymmetry": 0.19}, "C7": {"Vzz_1e21_V_per_m2": -3.53, "asymmetry": 0.06}, "H1": {"Vzz_1e21_V_per_m2": 2.84, "asymmetry": 0.06, "isotope": "2H", "quadrupole_coupling_size_MHz": 0.196, "highest_NQR_line_MHz": 0.15}, "H2": {"Vzz_1e21_V_per_m2": 2.74, "asymmetry": 0.06, "isotope": "2H", "quadrupole_coupling_size_MHz": 0.189, "highest_NQR_line_MHz": 0.145}, "H3": {"Vzz_1e21_V_per_m2": 2.68, "asymmetry": 0.08, "isotope": "2H", "quadrupole_coupling_size_MHz": 0.185, "highest_NQR_line_MHz": 0.142}, "O1": {"Vzz_1e21_V_per_m2": -22.5, "asymmetry": 0.59, "isotope": "17O", "quadrupole_coupling_size_MHz": 13.9, "highest_NQR_line_MHz": 3.94}, "O2": {"Vzz_1e21_V_per_m2": -22.1, "asymmetry": 0.63, "isotope": "17O", "quadrupole_coupling_size_MHz": 13.7, "highest_NQR_line_MHz": 3.85}, "N1": {"Vzz_1e21_V_per_m2": -2.03, "asymmetry": 0.23, "isotope": "14N", "quadrupole_coupling_size_MHz": 1.01, "highest_NQR_line_MHz": 0.812}, "N2": {"Vzz_1e21_V_per_m2": -8.18, "asymmetry": 0.09, "isotope": "14N", "quadrupole_coupling_size_MHz": 4.04, "highest_NQR_line_MHz": 3.12}, "Cl": {"Vzz_1e21_V_per_m2": 37.3, "asymmetry": 0.2, "Vzz_axis": "towards a neighbouring C", "isotope": "35Cl", "quadrupole_coupling_size_MHz": 73.6, "highest_NQR_line_MHz": 37.0}}}, "structure": {"cell": {"a": 7.014, "b": 7.664, "c": 7.437, "alpha": 110.58, "beta": 91.28, "gamma": 105.16}, "sites": [["C", "2i", 0.0556, 0.1775, 0.2895], ["C", "2i", 0.1009, 0.8764, 0.2851], ["C", "2i", 0.095, 0.218, 0.7971], ["C", "2i", 0.1384, 0.9143, 0.7987], ["C", "2i", 0.1779, 0.0756, 0.3313], ["C", "2i", 0.2147, 0.1135, 0.8396], ["C", "2i", 0.4147, 0.2109, 0.9286], ["H", "2i", 0.1952, 0.7943, 0.3112], ["H", "2i", 0.155, 0.3728, 0.8308], ["H", "2i", 0.2272, 0.8309, 0.8328], ["O", "2i", 0.0944, 0.4494, 0.2143], ["O", "2i", 0.2065, 0.4887, 0.5044], ["N", "2i", 0.1259, 0.3878, 0.3394], ["N", "2i", 0.4235, 0.7098, 0.9969], ["Cl", "2i", 0.423, 0.1888, 0.4253]], "relaxed_in": "r²SCAN+rVV10", "starting_structure": "a measured one from the Crystallography Open Database"}, "ground_state": {"method": "r²SCAN+rVV10", "program": "dft", "energy_above_hull_meV_per_atom": 528, "magnetic_order": "none"}, "notes_on_the_results": {"notes": ["By Löwdin's projections, Cl's p orbital along the axis of Vzz holds 1.24 electrons, and the two across it 1.92 each on average. These counts move charge from anions to cations, so they compare only between sites with like neighbours, and to about 0.03 electron. In our tests such counts followed large changes of a gradient, but not always those of about 10%.", "Where the asymmetry is near 1, Vzz's sign and axis say little.", "The remaining notes are on the crystal's structure and ground state.", "The crystal's relaxation moved far from the starting structure.", "Its volume ends 7% smaller than in the measured structure from which it began. The calculation leaves out thermal and zero-point expansion."]}, "run_times": {"this_property": ["r²SCAN+rVV10 single point with electric field gradients (30 atoms, 120 k-points): 17 s on 16 vCPUs (AMD EPYC).", "r²SCAN+rVV10 single point (30 atoms, 120 k-points): 21 s on 16 vCPUs (AMD EPYC).", "Together these used 10 vCPU-minutes."]}}